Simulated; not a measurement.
{"material": "amorphous C₄₀Si₃₆N₂₄ at 2.122 g/cm³", "nominal_atomic_percent": {"C": 40.0, "N": 24.0, "Si": 36.0}, "how_its_cells_were_made": "Learned potentials (NEPs) cooled 6 melts of about 100 atoms (starting temperature 3500 to 4000 K) at 8 to 33 K/ps, at the stated density. Of several coolings of each, the amorphous one of lowest energy was annealed by the learned potential PET-MAD. The amorphous ones were 6 from NEP89. VASP, in r²SCAN+rVV10 without spin, then relaxed each glass's atoms at 0 K. Springs hindered gas molecules from forming while it was hot. The density is an input. So fast a quench leaves far more dangling bonds than a real film has, and the composition may really crystallise or unmix.", "cell": "Number 2 of 6. One cell's values scatter about the glass's.", "atoms_in_the_cell": {"C": 40, "N": 24, "Si": 36}, "structure": {"method": "A learned potential's quench, last relaxed in r²SCAN+rVV10 by our DFT code.", "cubic_cell_side_angstrom": 11.267, "positions_angstrom": {"C": [[9.96, 4.95, 7.1], [9.33, 5.91, 6.23], [2.44, 5.8, 3.56], [4.83, 1.45, 0.82], [8.04, 8.07, 3.16], [7.63, 8.05, 0.12], [5.45, 0.34, 3.5], [6.79, 8.4, 3.37], [0.98, 1.11, 7.72], [10.23, 6.37, 1.02], [9.63, 5.93, 2.01], [1.11, 5.65, 3.87], [6.86, 9.09, 0.36], [3.59, 6.32, 7.55], [10.22, 0.03, 3.8], [0.68, 1.81, 8.72], [3.18, 6.96, 3.88], [0.2, 2.58, 9.66], [6.2, 10.23, 0.4], [11.19, 4.3, 7.1], [5.52, 8.57, 3.42], [9.55, 0.8, 3.12], [3.46, 7.22, 6.72], [4.31, 10.89, 8.29], [8.66, 8.3, 6.29], [3.26, 10.57, 7.55], [7.82, 9.76, 8.98], [4.94, 2.56, 0.31], [9.41, 6.07, 4.88], [7.06, 3.78, 10.06], [10.91, 8.55, 4.24], [0.96, 3.62, 4.88], [3.35, 8.68, 1.68], [0.38, 4.35, 3.61], [8.05, 4.28, 9.48], [0.98, 9.82, 0.31], [5.82, 2.17, 5.52], [8.54, 6.92, 8.42], [8.76, 7.13, 7.02], [3.47, 10.1, 2.22]], "N": [[2.94, 8.9, 10.01], [4.17, 5.1, 10.28], [3.03, 1.65, 5.67], [10.23, 0.05, 10.24], [10.73, 5.44, 9.76], [0.6, 9.77, 8.51], [6.98, 10.63, 6.1], [4.09, 3.5, 7.73], [10.27, 8.27, 10.25], [9.52, 11.03, 7.46], [3.84, 3.28, 3.56], [4.69, 5.76, 2.05], [8.75, 3.52, 3.28], [2.28, 4.15, 1.17], [7.64, 0.96, 9.79], [1.73, 1.68, 2.86], [1.56, 6.76, 11.21], [5.16, 11.18, 9.07], [10.8, 2.56, 1.22], [2.0, 4.7, 9.36], [7.9, 2.37, 1.24], [0.93, 10.91, 1.01], [0.76, 3.77, 6.14], [0.91, 10.73, 5.84]], "Si": [[2.41, 2.47, 4.27], [9.32, 5.39, 8.78], [5.07, 11.09, 1.65], [5.33, 2.29, 3.75], [11.2, 10.91, 7.3], [2.27, 8.4, 0.2], [2.48, 5.18, 10.95], [5.46, 4.21, 10.94], [7.12, 3.35, 2.52], [0.82, 7.36, 4.66], [11.13, 6.8, 10.72], [0.45, 4.25, 8.95], [9.23, 7.9, 4.57], [2.28, 9.55, 8.7], [8.13, 2.25, 10.81], [9.78, 4.84, 3.6], [3.55, 4.79, 8.61], [11.11, 9.81, 10.11], [2.2, 0.44, 6.55], [8.13, 9.9, 7.04], [6.31, 5.3, 1.54], [9.36, 2.3, 2.19], [10.47, 1.75, 10.9], [4.33, 7.41, 2.6], [4.4, 9.99, 3.86], [1.78, 11.16, 2.51], [1.0, 3.12, 2.01], [2.97, 8.2, 5.24], [7.99, 7.06, 1.63], [0.34, 10.23, 4.28], [8.93, 11.24, 9.11], [3.41, 4.63, 2.5], [4.4, 2.55, 6.46], [8.52, 8.21, 9.7], [6.35, 0.51, 5.19], [6.61, 10.83, 9.91]]}}, "density": {"method": "It's an input.", "g_per_cm3": 2.12}, "pressure": {"method": "The static pressure at that density, in r²SCAN+rVV10 by our DFT code.", "known_error": "It was within 1.5 GPa of VASP's in 19 films. It depends on the quench, and isn't a prediction of a deposited film's stress.", "gpa": -2.8}, "thermal_conductivity": {"method": "Calculated by the harmonic theory of Allen and Feldman, in r²SCAN+rVV10 without spin, by our plane-wave PAW DFT code. That relaxed the cell's atoms again at its volume, to 0.003 eV/Å, and found its force constants by perturbation theory, at 500 eV and the k-point (¼, ¼, ¼). They were interpolated to 4×4×4 wavevectors, with the long-ranged forces of the Born charges. A mode's diffusivity sums its couplings to the others by the heat flux, and we gave that sum's delta function a Gaussian's standard deviation of 1.7 meV, which is four spacings of the lower half of the modes. The modes have Bose–Einstein statistics, and the structure is frozen at every temperature. Anharmonicity, the long free paths of sound waves, any electrons' heat and a film's interfaces are left out.", "known_error": "It failed its check, and can read far too low. For 17 films of silicon nitride, silicon and carbon at room temperature, it gave a median 0.7 of the measured value, and 0.4 to 1.0 for eight in ten. It told them apart no better than one constant does. Hydrogenated silicon came out at a third of the measured value, and a bulk diamond-like carbon at under a tenth. Three carbon films read 0.8 to 1.5 at room temperature, and 0.4 to 0.9 at 100 K.", "at_300_k_w_per_m_k": 0.902, "along_x_y_and_z_at_300_k_w_per_m_k": [0.834, 0.934, 0.937], "by_temperature_w_per_m_k": {"100 K": 0.389, "150 K": 0.589, "200 K": 0.732, "250 K": 0.832, "300 K": 0.902, "400 K": 0.989, "500 K": 1.04, "600 K": 1.07}}, "dielectric_response": {"method": "Perturbation theory in r²SCAN+rVV10 by our DFT code, on a shifted 2×2×2 mesh, with the ions' part from the harmonic modes at Γ. One soft mode can dominate that part in a cell.", "known_error": "These weren't checked against measurements, and defect levels in a quenched cell's gap can inflate them. In 16 cells the electronic constant was a median 7% above that of a method in VASP, and the static one 11%.", "electronic_dielectric_constant": 6.73, "static_dielectric_constant": 10.4, "mean_born_charges_e": {"C": -1.03, "N": -2.55, "Si": 2.84}}, "notes_on_the_results": {"remarks": ["The cells that count have small voids, as 3% of their volume lies over 2.5 Å from any atom."]}, "run_times": ["r²SCAN+rVV10 relaxation, perturbation theory with a field and Allen–Feldman sums in our DFT code (100 atoms): 708 s on 16 vCPUs (AMD EPYC)."]}